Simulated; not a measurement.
{"formula": "Zn2AlCr3Se8", "space_group": "R-3m", "property": "orbital make-up of the electronic states", "method": {"name": "r²SCAN, with Löwdin's projections of the states", "program": "our DFT code", "known_error": "In our tests on 61 crystals, our DFT code and VASP agreed within 0.05 eV on a centre and 1 point on a share nine times in ten, but another choice of orbitals often changes a share by 10 to 60% of itself, and typically moves a centre by 0.1 eV, or by 0.3 for an early metal's d and 0.7 for a metal's p."}, "notes": ["Our DFT code projects the states on free atoms' orbitals, made orthogonal by Löwdin's method, and our own script averages over energy, so counts and shares are approximate.", "A shell's centre is the mean energy of the middle 80% of its filled states, over all its element's atoms, and its marks are the means around their 10% and 90% points. Its count includes its share of the bonds, so a formally empty shell has one too.", "In our tests against measurement (in arXiv:1505.05245 and arXiv:2007.11150), r²SCAN put the d states of Zn and Cd 1.6 to 3.2 eV too high.", "Energies are from the valence-band top, and states are counted down to −17 eV. A shell may have gaps between its marks, so its centre is a mean and needn't be a level. Weight in a distant band can pull a mark far out, and the centre too.", "The shares of the highest filled and the lowest empty state are means over any states that are degenerate with them. Those within 0.3 eV can differ, since a flatter band nearby can outweigh that state.", "The rest of the states lies in shells that aren't named, such as most elements' outer s, or in no orbital, as between the atoms. Most metals' empty p shells aren't projected on, so their neighbours' counts and shares take in part of that weight.", "These states are calculated without spin–orbit coupling, which would split Se 4p.", "The remaining notes are on the crystal's structure and ground state.", "r²SCAN can choose the wrong magnetic order, or give one to a crystal that really has none."], "caution": "The crystal's structure or ground state is in some doubt; see the notes after the results.", "structure": {"cell": {"a": 7.462, "c": 18.253}, "sites": [["Zn", "6c", 0, 0, 0.3758], ["Al", "3a", 0, 0, 0], ["Cr", "9d", 0.5, 0, 0.5], ["Se", "6c", 0, 0, 0.2409], ["Se", "18h", 0.1542, 0.8458, 0.0866]], "relaxed_in": "r²SCAN", "starting_structure": "a calculated one, made by putting other elements into a structure from the Materials Project or the Crystallography Open Database and relaxing it with the learned potential PET-OMat"}, "values": {"filled_shells": {"Zn 3d": {"electrons_per_atom": 10.0, "centre_eV": -6.89, "lower_mark_eV": -7.0, "upper_mark_eV": -6.5}, "Al 3p": {"electrons_per_atom": 1.7, "centre_eV": null, "lower_mark_eV": null, "upper_mark_eV": -1.8}, "Cr 3d": {"electrons_per_atom": 4.7, "centre_eV": -2.09, "lower_mark_eV": -4.6, "upper_mark_eV": -1.0}, "Se 4p": {"electrons_per_atom": 4.8, "centre_eV": -2.77, "lower_mark_eV": -5.2, "upper_mark_eV": -0.9}}, "shares_within_0.3_eV_of_the_valence_band_top_percent": {"Se 4p": 87, "Cr 3d": 8, "Zn 3d": 1, "Al 3p": 1, "the rest": 3}, "shares_within_0.3_eV_of_the_conduction_band_bottom_percent": {"Cr 3d": 55, "Se 4p": 29, "Al 3p": 1, "the rest": 15}, "shares_of_the_highest_filled_state_percent": {"Se 4p": 96, "Zn 3d": 1, "the rest": 2}, "shares_of_the_lowest_empty_state_percent": {"Cr 3d": 57, "Se 4p": 28, "the rest": 15}}, "ground_state": {"method": "r²SCAN", "program": "our DFT code", "energy_above_hull_meV_per_atom": 6, "magnetic_order": "antiferromagnetic"}, "notes_on_the_results": {"notes": ["Part of Al 3p lies far down, among the s bands, which pull its lower mark down to −13.3 eV, and can pull its centre too, which comes out at −7.06 eV, so neither is given as a value.", "The remaining notes are on the crystal's structure and ground state.", "Without a U, the gap in r²SCAN of a compound with moments on an open d shell can be several times too narrow."]}, "run_times": {"this_property": ["Our DFT code, r²SCAN single point with density of states (28 atoms, 4×4×4 k-mesh, 9×9×9 k-mesh for the density of states, spin-polarised): 1.7 min on 16 vCPUs (AMD EPYC)."]}}